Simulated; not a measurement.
{"film": "amorphous Y₂O₃", "guest": "Bi", "method": "Plane-wave PAW DFT in our DFT code, at Γ, in fixed periodic cells with one added atom of the guest. Many starts were proposed by a learned potential, and r²SCAN found every structure here, with a cutoff of 330 eV, coarse grids and a held total spin. Energies are single points at those structures, with a free spin and the program's search for lower electronic states, in r²SCAN, r²SCAN+rVV10 and PBEsol at 570 eV, and in HSE06 and DD-PBE0 at 510 eV. (The cutoffs are smooth, and the program's warnings quote their upper ends, 10% higher.) Another method may prefer another site, spin or path than r²SCAN's. DD-PBE0 is PBE0 with 1/ε∞ of exact exchange, here 0.26. A full shell with a wide gap was tested for a magnetic state only in r²SCAN. There is no spin–orbit coupling, and no thermal or zero-point term. A cell's highest filled and lowest empty Kohn–Sham levels are given where they lie at the guest, shifted for its images, which can put them outside the gap.", "cells": "The film is modelled by 6 periodic cells, with no surface, which were chosen from 12 for a low energy and a wide gap. First the learned potential PET-MAD-S 1.6 quenched them from the melt at a median rate of about 600 K/ps, with springs to keep hot anions from pairing. r²SCAN, in an earlier build of our DFT code, then aged each by keeping whichever of over 100 local disturbances lowered it, and r²SCAN+rVV10 relaxed it to zero stress. This record uses 1 of them. Cell 1 is left out, as its film partly crystallised during the searches.", "check_against_measurements": "We found no measured energy of solution or charge level to check these against. Ten ions' bonds in silica, two silicate glasses and As₂Se₃ were a mean of 3.7% from those in X-ray absorption, and mostly too long, which missed our mark of 3%. The measured ions have compensating charges nearby, which these lack, and six are in a glass of another composition.", "known_errors": "Cells scatter by a median 0.14 eV, and in 10 trials another seed's first search moved the stablest energy by a mean of 0.15 eV (each about 6% of a typical one), and at worst by 0.65 eV. In cells four times as large, 9 energies at charge +1 moved by a mean of 0.02 eV (about 1%), 16 at +2 by 0.10 eV (2%), and 10 at higher charges by 0.25 eV (5%), and at worst by 0.53 eV. About a tenth of charged sites have a potential that is centred away from the guest, and can be further off. VASP's r²SCAN, at the same structures, differed from 21 energies of solution by a mean of 0.04 eV (1.5%). A search twice as hard found a site over 0.1 eV lower for 16 of 81 charges, and ended that much higher for 3. Real films have rarer and deeper sites, and other defects, than a few small cells do, and their density may differ.", "film_alone": {"atoms_in_a_cell": {"O": 63, "Y": 42}, "density_g_per_cm3": 5.19, "r²SCAN_permittivity_at_Γ_as_a_median_of_three_cells": {"static": 17.87, "optical": 3.85}, "gap_at_Γ_eV": {"r²SCAN": 4.22, "r²SCAN+rVV10": 4.15, "PBEsol": 3.64, "HSE06": 5.21, "DD-PBE0": 6.03}}, "definitions": "An energy of solution is that of moving one atom from its own crystal (rhombohedral Bi, relaxed in each semilocal method on a dense mesh), or from the vacuum, to the lowest site found in a cell. Any electrons go to or from the middle of that method's gap. A real contact sets another Fermi level, and each eV higher adds the charge × 1 eV, so a negative energy needn't mean that the metal dissolves. A charge is the whole cell's, and needn't be the guest's oxidation state. Its images are corrected by Kumagai and Oba's scheme. Charges from −1 to +5 were tried. A learned potential relaxed over 100 starts in a cell, in its voids and its bonds, and at each charge r²SCAN relaxed the lowest few and some others. In cell 1 r²SCAN also started from low sites found there for Ca. The guest replaces no atom, so a slow reaction with the film could end lower. A charge has values only if r²SCAN leaves no loose electron, hole or spin in the film in at least half of the cells, though the film's own bonds may take up or give a pair of electrons. A level under 0 or over the gap lies in a band. Two of the film's atoms count as bonded up to 0.33 Å over their covalent radii's sum, unless both are Si, Ge, B or P and they share two or more N, O or C neighbours. A bond is listed as broken or made only if their distance also changes by over 0.5 Å, and a metal's contacts with metals, Si or Ge aren't listed.", "stablest_charge_at_mid-gap": {"r²SCAN": "+3", "r²SCAN+rVV10": "+3", "PBEsol": "+3", "HSE06": "+3", "DD-PBE0": "+3"}, "references'_moments_μB": {"the_free_atom": 3.0}, "mean_charge_levels_over_the_valence_edge_eV": {"r²SCAN": {"+5/+3": -0.42, "+3/−1": 2.38}, "r²SCAN+rVV10": {"+5/+3": -0.42, "+3/−1": 2.36}, "PBEsol": {"+5/+3": -0.57, "+3/−1": 2.12}, "HSE06": {"+5/+3": 0.26, "+3/−1": 3.08}, "DD-PBE0": {"+5/+3": 0.69, "+3/−1": 3.52}}, "methods_agree_on": {"the_stablest_charge": true, "the_sign_from_its_crystal": true, "the_sign_from_the_free_atom": true}, "by_charge": {"−1": {"mean_from_its_crystal_eV": {"r²SCAN": 3.03, "r²SCAN+rVV10": 2.74, "PBEsol": 2.62}, "mean_from_the_free_atom_eV": {"r²SCAN+rVV10": 0.2, "PBEsol": -0.28, "HSE06": 1.05, "DD-PBE0": 1.06}, "r²SCAN_lowest_sites": {"cell 2": {"charge_correction_in_that_eV": 0.12, "film's_bonds_changed": {"broken": {"Y–O": 10}, "made": {"Y–O": 12}}, "neighbours_Å": "O 2.31, O 2.66, Y 2.95, Y 3.06, Y 3.11, Y 3.65", "guest's_Bader_charge_e": -0.52, "cell's_moment_μB": 0, "highest_filled_level": {"over_the_film's_valence_edge_eV": 1.96, "share_on_the_guest": 0.46}, "lowest_empty_level": {"over_the_film's_valence_edge_eV": 4.18, "share_on_the_guest": 0.19}}}}, "+1": {"mean_from_its_crystal_eV": {"r²SCAN": 2.62, "r²SCAN+rVV10": 2.27, "PBEsol": 2.1}, "mean_from_the_free_atom_eV": {"r²SCAN": 0.34, "r²SCAN+rVV10": -0.27, "PBEsol": -0.8, "HSE06": 0.24, "DD-PBE0": 0.19}, "r²SCAN_lowest_sites": {"cell 2": {"charge_correction_in_that_eV": 0.05, "film's_bonds_changed": {"broken": {"Y–O": 14}, "made": {"Y–O": 9}}, "neighbours_Å": "O 2.17, O 2.26, O 2.31, Y 3.01, Y 3.18", "guest's_Bader_charge_e": 0.6, "cell's_moment_μB": 0, "highest_filled_level": {"over_the_film's_valence_edge_eV": 1.31, "share_on_the_guest": 0.43}, "lowest_empty_level": {"over_the_film's_valence_edge_eV": 3.65, "share_on_the_guest": 0.31}}}}, "+5": {"mean_from_its_crystal_eV": {"r²SCAN": 7.02, "r²SCAN+rVV10": 6.59, "PBEsol": 6.22}, "mean_from_the_free_atom_eV": {"r²SCAN": 4.74, "r²SCAN+rVV10": 4.05, "PBEsol": 3.32, "HSE06": 3.83, "DD-PBE0": 3.68}, "r²SCAN_lowest_sites": {"cell 2": {"charge_correction_in_that_eV": 2.12, "film's_bonds_changed": {"broken": {"Y–O": 11}, "made": {"Y–O": 9}}, "neighbours_Å": "O 2.08, O 2.10, O 2.11, O 2.14, O 2.14, O 2.20", "guest's_Bader_charge_e": 2.53, "cell's_moment_μB": 0, "lowest_empty_level": {"over_the_film's_valence_edge_eV": 0.83, "share_on_the_guest": 0.23}, "atoms_within_3.6_Å_of_the_guest_xyz": "O -1.53 0.14 1.39; O 1.31 -0.75 1.46; O -0.96 1.49 -1.15; O 1.49 -0.91 -1.23; O -1.24 -1.41 -1.03; O 1.06 1.82 0.63; Y -0.19 1.35 2.74; Y -2.10 0.18 -2.64; O 1.99 1.83 -2.09; Y 3.21 1.22 -0.35; Y 0.29 -2.85 -1.96; Y 2.84 -2.17 0.30; Y 0.44 3.31 -1.35"}}}}, "charges_with_no_value": {"+4": "In r²SCAN a hole lies in the film, or in a new bond between its anions, in most or all of the cells."}, "doubts": ["Some of these results are doubtful; see the notes after them."], "notes_on_the_results": {"doubts": ["At charge +1 in cell 2, the film ends 0.11 eV lower in r²SCAN once the guest is taken out again, and that gain isn't counted.", "At charge +2 in cell 2, the film ends 0.05 eV lower in r²SCAN once the guest is taken out again, and that gain isn't counted."]}, "run_times": ["the guest's starting places, by geometry alone: 7 s on 4 vCPUs (AMD EPYC 9755).", "relaxations with a learned potential, and not DFT, 14 runs (106 atoms): 5 to 20 s each on one shared H100.", "relaxations at each charge, in r²SCAN at the searches' cutoff, in our DFT code (106 atoms): 185 s on one H100.", "relaxations at each charge, in r²SCAN at the searches' cutoff, in our DFT code (106 atoms): 2,137 s on 4 vCPUs (AMD EPYC 9755).", "single points in r²SCAN, then r²SCAN+rVV10, then PBEsol, with the search for lower states, in our DFT code, 8 runs (105 to 106 atoms): 120 to 417 s each on 8 vCPUs (AMD EPYC, AMD EPYC 9755).", "single points in HSE06, then DD-PBE0, with the search for lower states, in our DFT code (105 atoms): 14 s on one H200.", "relaxations of the film with the guest taken out, in r²SCAN at the searches' cutoff, in our DFT code (105 atoms): 1,823 s on 4 vCPUs (AMD EPYC 9755).", "single points in r²SCAN, with the search for lower states, in our DFT code, 2 runs (105 atoms): 130 to 647 s each on 8 vCPUs (AMD EPYC 9755).", "single points in HSE06, then DD-PBE0, with the search for lower states, in our DFT code, 7 runs (106 atoms): 17 to 55 s each on one H100.", "the free atom in r²SCAN, in our DFT code (1 atoms): 50 s on 8 vCPUs (AMD EPYC).", "the free atom in r²SCAN+rVV10, in our DFT code (1 atoms): 84 s on 8 vCPUs (AMD EPYC).", "the free atom in PBEsol, in our DFT code (1 atoms): 26 s on 8 vCPUs (AMD EPYC).", "the free atom in HSE06, in our DFT code (1 atoms): 40 s on 8 vCPUs (AMD EPYC).", "the free atom in DD-PBE0, in our DFT code (1 atoms): 37 s on 8 vCPUs (AMD EPYC 9755).", "the guest's own crystal, relaxed in r²SCAN, in our DFT code (2 atoms): 26 s on 8 vCPUs (AMD EPYC).", "the guest's own crystal, relaxed in r²SCAN+rVV10, in our DFT code (2 atoms): 35 s on 8 vCPUs (AMD EPYC).", "the guest's own crystal, relaxed in PBEsol, in our DFT code (2 atoms): 16 s on 8 vCPUs (AMD EPYC)."]}